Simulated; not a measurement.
{"formula": "HfIrPt", "space_group": "Cmcm", "property": "electric field gradients and quadrupole couplings", "method": {"name": "r²SCAN", "program": "dft", "known_error": "These runs use's own PAW data, which differ from the ground state's."}, "notes": ["The gradients are for atoms at rest. Vzz is the tensor's principal value of largest size. A coupling is the size of eQVzz/h, for the isotope's tabulated quadrupole moment Q (Stone, IAEA, INDC(NDS)-0833, 2021).", "Spin–orbit coupling is left out, which can move the gradients at and beside Hf, Ir and Pt. In our tests it moved some heavy elements' by next to nothing, and Bi's in Bi₂Se₃ by over half.", "We haven't compared a gradient at Pt with measurement, so the known error doesn't cover it."], "caution": "Some of these results are doubtful; see the notes after them.", "values": {"sites": {"Hf": {"Vzz_1e21_V_per_m2": 6.81, "asymmetry": 0.68, "isotope": "177Hf", "quadrupole_coupling_size_MHz": 555, "highest_NQR_line_MHz": 113}, "Ir": {"Vzz_1e21_V_per_m2": -13.7, "asymmetry": 0.23, "Vzz_axis": "along b", "isotope": "191Ir", "quadrupole_coupling_size_MHz": 271, "highest_NQR_line_MHz": 137}, "Pt": {"Vzz_1e21_V_per_m2": 1.45, "asymmetry": 0.19}}}, "structure": {"cell": {"a": 3.845, "b": 12.807, "c": 3.989}, "sites": [["Hf", "4c", 0, 0.0942, 0.25], ["Ir", "4c", 0, 0.4193, 0.25], ["Pt", "4c", 0, 0.7473, 0.25]], "relaxed_in": "r²SCAN", "starting_structure": "a calculated one from the Alexandria database"}, "ground_state": {"method": "r²SCAN", "program": "dft", "energy_above_hull_meV_per_atom": 80, "magnetic_order": "none"}, "notes_on_the_results": {"notes": ["By Löwdin's projections in the DFT code, Ir's d orbitals hold 8.03 electrons, and dxy + dx²−y² − (dxz + dyz)/2 − dz² is +0.06, with z along the axis of Vzz. These counts move charge from anions to cations, so they compare only between sites with like neighbours, and to about 0.03 electron. A positive imbalance makes Vzz more positive, but uneven p orbitals, which aren't counted, often outweigh it.", "The gradient at Pt is what is left of large parts that cancel.", "The gradient at Ir is less sure than the known error says.", "At Hf and Pt, a coarser mesh of k-points may change the gradient by up to a quarter, or by 0.04 × 10²¹ V/m² where it is small."]}, "run_times": {"this_property": ["r²SCAN single point with electric field gradients (6 atoms, 4,200 k-points): 72 s on 4 vCPUs (Intel Xeon).", "r²SCAN single point with electric field gradients on a coarser k-mesh as a check (6 atoms, 1,944 k-points): 2.2 min on 4 vCPUs (Intel Xeon).", "r²SCAN single point (6 atoms, 972 k-points): 63 s on 4 vCPUs (Intel Xeon).", "Together these used 18 vCPU-minutes."]}}